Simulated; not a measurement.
{"material": "amorphous La₂Hf₂O₇", "defect": "Pb in place of Hf", "method": "These results are calculated by density functional theory, in the hybrid HSE06 unless a key names another functional. The film is modelled by 6 periodic cells, with no surface, which were chosen from 8 for a low energy and a wide gap. First the learned potential PET-MAD-S 1.6 quenched them from the melt at about 80 K/ps, with springs to keep hot anions from pairing. r²SCAN then aged each by keeping whichever of over 100 local disturbances lowered it, and r²SCAN+rVV10 relaxed it to zero stress. Plain r²SCAN then relaxed its atoms once more. Each site is a random Hf atom of a cell. The film only relaxes about the defect, and isn't melted or annealed with it, so an impurity that was there during growth may be bonded otherwise. Our plane-wave PAW DFT code relaxed each charge at fixed volume and spin, first in r²SCAN (500 eV) from distorted starts and from the neighbouring charges' structures, and then in HSE06 (450 eV) from the best of those, at Γ. Spin–orbit coupling and zero-point motion are left out. Charged cells have Kumagai and Oba's correction, and vertical levels that of Gake et al., both in our own code, with the film's dielectric constants from perturbation theory in r²SCAN, at Γ in one to three of its cells.", "known_error": "In our tests, mostly on vacancies, H and main-group guests in oxides and nitrides, a site's thermodynamic level in HSE06 moved by 0.05 eV in VASP at the same structures (root mean square), by 0.2 in a cell four times as large, and by 0.2 with 60% more starts, which moved a mean of six sites by 0.1. Most hardly moved, and a few by 1 eV or more. Those starts moved HSE06's vertical levels by 0.4 eV, and formation energies in both HSE06 and r²SCAN by 0.2, apart from two sites in Si₃N₄. Where we compared them, HSE06's gaps of such cells lay from about 1.5 eV under measured ones (SiO₂ and AlN) to about 1 over (Nb₂O₅), so whether a level near an edge is in a real film's gap isn't settled.", "check_against_measurements": "In HSE06, eleven vertical levels in amorphous oxides were 0.9 eV from measured absorption, photoemission and detrapping energies (root mean square), which misses our bar of 0.6, though an absorption also has the attraction that these leave out. The error in a change was 1.2 eV, against 2.1 for predicting none. HSE06's thermodynamic levels in two silicate glasses failed against redox potentials in melts: under 80% of pairs were in order, and changes were worse than predicting none. A melt compensates each charge and these cells don't, and the errors follow the defect's charge, by about 1 eV for each unit.", "definitions": "A level is the Fermi level at which two relaxed charges are equal in energy, whatever barrier lies between them. A vertical level keeps the atoms of its first charge, and has no attraction between electron and hole. Each method's edges are its own highest filled and lowest empty levels of the same cell with nothing added. They can be tail states, and they and the film's own traps can lie on the miscoordinated atoms that a fast quench leaves. U is the level at which a charge gains an electron less that at which it loses one. It is given only at sites where every carrier is on or beside the defect, and the spin on the Pb changes in both steps with no bond between anions made or broken, so its mean needn't be the difference of the mean levels. A carrier counts as spread if under about half of it lies in a sphere of 15 atoms' volume. So small a cell can't hold a shallow, hydrogen-like state. A state with no unpaired electron is spin-restricted. Each method has its own state of each charge, which is the lowest that it found, except that one with a spread carrier has to be 0.7 eV lower to count, and one with a carrier trapped elsewhere 0.5 eV. Charges that weren't tried can be lower, as the film itself can trap further carriers. A bond is any contact within 0.45 Å of the covalent radii's sum that no third atom bridges at over 80°. Formation energies have the Fermi level at the method's own valence edge, and exchange atoms with fcc Pb and hcp Hf. They leave out what the glass itself gained, where undoing the defect shows a gain. If the Pb held all the change, its formal valence would be the charge plus 4. An atom's spin or share is that in its Voronoi cell.", "charges_tried": ["+1", "0", "−1", "−2"], "site": "1 of 6", "place_angstrom": [8.48, 4.21, 9.74], "bonds_of_the_Hf_that_was_there_in_r2scan": "O at 2.02, O at 2.07, O at 2.07, O at 2.12, O at 2.12, O at 2.14 Å", "the_host_cells_atoms_by_number_of_bonds_in_r2scan": {"Hf": {"6": 19, "7": 1}, "La": {"5": 1, "6": 3, "7": 10, "8": 6}, "O": {"3": 19, "4": 50, "5": 1}}, "structure_before_relaxing_made_from_the_r2scan_host": {"lattice_angstrom": [[11.608, 0.095, 0.041], [0.098, 11.899, -0.053], [0.039, -0.054, 11.783]], "positions_angstrom": {"Hf1": [2.3, 10.76, 7.06], "Hf2": [0.79, 4.84, 4.9], "Hf3": [5.36, 8.16, 6.42], "Hf4": [9.33, 5.96, 0.59], "Hf5": [12.0, 3.34, 2.04], "Hf6": [7.18, 4.64, 6.72], "Hf7": [10.53, 9.94, 8.45], "Hf8": [11.01, 7.3, 10.28], "Hf9": [6.46, 11.43, 2.83], "Hf10": [2.31, 1.45, 9.1], "Hf11": [7.86, 10.2, 6.38], "Hf12": [11.11, 9.93, 4.59], "Hf13": [5.86, 2.86, 3.51], "Hf14": [9.37, 4.67, 3.54], "Hf15": [5.29, 5.91, 8.94], "Hf16": [5.64, 5.4, 0.43], "Hf17": [10.75, 1.04, 11.01], "Hf18": [11.95, 11.83, 1.99], "Hf19": [5.27, 2.53, 9.49], "La20": [11.95, 7.47, 2.62], "La21": [5.07, 8.8, 0.74], "La22": [3.11, 9.66, 3.96], "La23": [3.27, 1.43, 1.13], "La24": [8.85, 1.22, 4.67], "La25": [11.21, 3.37, 7.79], "La26": [3.75, 5.93, 3.11], "La27": [5.24, 10.35, 9.31], "La28": [2.32, 4.95, -1.04], "La29": [9.91, 7.21, 6.02], "La30": [0.83, 1.23, 5.16], "La31": [8.38, 0.95, 8.76], "La32": [7.75, 7.97, 9.56], "La33": [5.32, 0.71, 6.45], "La34": [3.8, 4.11, 6.44], "La35": [8.78, 10.27, 12.15], "La36": [7.78, 2.22, 0.89], "La37": [1.71, 7.23, 7.32], "La38": [1.63, 10.26, 10.71], "La39": [7.38, 8.02, 3.5], "O40": [5.92, 3.92, 1.78], "O41": [-0.69, 1.63, 12.9], "O42": [8.58, 3.53, 7.79], "O43": [11.54, 5.56, 6.75], "O44": [3.67, 5.67, 0.75], "O45": [4.19, 15.46, 3.96], "O46": [1.38, 4.94, 2.91], "O47": [5.87, 10.18, 6.88], "O48": [4.84, 4.4, 10.46], "O49": [3.82, 1.71, 10.62], "O50": [5.62, 1.35, 1.9], "O51": [7.48, 5.73, 8.66], "O52": [8.1, 0.23, 2.09], "O53": [2.48, 5.85, 5.37], "O54": [5.7, 3.97, 8.1], "O55": [7.17, 2.68, 10.26], "O56": [1.06, -1.17, 5.42], "O57": [7.46, 10.51, 4.42], "O58": [8.72, 0.52, 11.18], "O59": [1.48, 3.27, 9.17], "O60": [9.97, 2.69, 9.98], "O61": [3.13, 11.29, 8.85], "O62": [11.04, 11.21, 0.35], "O63": [1.2, 12.61, 10.5], "O64": [1.77, 3.29, 0.6], "O65": [10.79, 6.0, 4.16], "O66": [0.92, 9.56, 8.04], "O67": [3.4, 5.74, 8.36], "O68": [8.04, 3.09, 3.33], "O69": [9.97, 9.96, 6.36], "O70": [3.36, 8.91, 6.64], "O71": [5.82, 6.83, 1.88], "O72": [8.41, 5.35, 5.27], "O73": [10.23, 4.37, 1.59], "O74": [0.47, -2.08, 2.81], "O75": [10.11, 7.82, 8.42], "O76": [3.9, 2.15, 7.91], "O77": [10.5, -0.09, 9.21], "O78": [8.98, 7.74, 11.55], "O79": [10.99, 9.3, 10.36], "O80": [1.21, 6.81, 9.69], "O81": [12.95, 1.63, 2.8], "O82": [5.53, 7.96, 8.49], "O83": [10.8, 11.91, 3.81], "O84": [3.54, 11.6, 5.65], "O85": [11.29, 6.77, 0.47], "O86": [1.33, 0.75, 7.48], "O87": [7.07, 9.62, 1.88], "O88": [7.77, 0.34, 6.58], "O89": [7.76, 4.86, -0.12], "O90": [0.42, 8.12, 5.25], "O91": [6.01, 0.71, 8.83], "O92": [3.73, 9.47, 10.88], "O93": [9.95, 5.5, 10.23], "O94": [1.49, 3.3, 5.99], "O95": [6.71, 9.75, -0.85], "O96": [11.01, 3.4, 4.01], "O97": [6.22, 1.01, 4.32], "O98": [8.61, 6.21, 2.43], "O99": [5.6, 6.07, 6.63], "O100": [8.39, 10.16, 8.48], "O101": [2.1, 11.41, 1.05], "O102": [6.24, 3.32, 5.58], "O103": [7.49, 8.18, 6.09], "O104": [-1.85, 8.52, 3.77], "O105": [2.62, 7.84, 2.62], "O106": [5.87, 6.81, 10.77], "O107": [10.42, 1.79, 6.3], "O108": [4.63, 10.61, 2.49], "O109": [5.01, 8.07, 4.44], "Pb110": [8.48, 4.21, 9.74]}}, "gap_in_hse06_ev": 5.25, "gap_in_r2scan_ev": 4.15, "levels": [{"charges": "+1/0", "above_valence_edge_in_hse06_ev": 0.84, "below_conduction_edge_in_hse06_ev": 4.4, "above_valence_edge_in_r2scan_ev": 0.16, "notes_on_hse06": ["Here a carrier lies mainly on the film's atoms beyond the defect's first neighbours at charge +1, in a trap that the film has anyway or that the defect made."]}, {"charges": "0/−1", "above_valence_edge_in_hse06_ev": 2.79, "below_conduction_edge_in_hse06_ev": 2.46, "above_valence_edge_in_r2scan_ev": 1.93}, {"charges": "−1/−2", "above_valence_edge_in_hse06_ev": 2.13, "below_conduction_edge_in_hse06_ev": 3.12, "above_valence_edge_in_r2scan_ev": 1.4}, {"charges": "0/−2", "above_valence_edge_in_hse06_ev": 2.46, "below_conduction_edge_in_hse06_ev": 2.79, "above_valence_edge_in_r2scan_ev": 1.67}], "vertical_levels": [{"from_charge": "0", "to_charge": "−1", "above_valence_edge_in_hse06_ev": 4.19, "below_conduction_edge_in_hse06_ev": 1.05}, {"from_charge": "−1", "to_charge": "0", "above_valence_edge_in_hse06_ev": 1.42, "below_conduction_edge_in_hse06_ev": 3.83}, {"from_charge": "−1", "to_charge": "−2", "above_valence_edge_in_hse06_ev": 3.41, "below_conduction_edge_in_hse06_ev": 1.84}, {"from_charge": "−2", "to_charge": "−1", "above_valence_edge_in_hse06_ev": 0.99, "below_conduction_edge_in_hse06_ev": 4.26}], "u_by_charge_in_hse06_ev": {"−1": -0.66}, "states_in_hse06": [{"charge": "+1", "unpaired_electrons": 1, "carriers": "some trapped elsewhere in the film", "lowest_of_the_charges_tried_at_fermi_levels": "below 0.84 eV", "formation_energy_in_r2scan_ev": 8.36, "correction_included_in_hse06_ev": 0.01, "bonds_of_the_added_Pb": "O at 2.10, O at 2.12, O at 2.14, O at 2.17, O at 2.20, O at 2.26 Å", "atoms_with_most_spin": [{"atom": "O107", "spin": 0.88, "from_the_added_atom_angstrom": 4.7, "bonds": "La at 2.46, La at 2.49, La at 2.53 Å"}], "other_minima": [{"uncorrected_energy_over_this_in_hse06_ev": 1.0, "unpaired_electrons": 1}], "unpaired_electrons_tried_in_either_method": [1], "starts": {"HSE06": 3, "r²SCAN": 15}, "largest_force_ev_per_angstrom": 0.026, "relaxed_positions_of_atoms_that_moved_over_0.15_angstrom": {"La24": [8.77, 1.08, 4.48], "La25": [11.27, 3.51, 7.89], "La30": [1.04, 1.21, 5.13], "O107": [10.48, 1.91, 6.16]}}, {"charge": "0", "unpaired_electrons": 0, "lowest_of_the_charges_tried_at_fermi_levels": "above 0.84 eV and below 2.46 eV", "formation_energy_in_r2scan_ev": 8.52, "bonds_of_the_added_Pb": "O at 2.09, O at 2.12, O at 2.14, O at 2.16, O at 2.21, O at 2.26 Å", "unpaired_electrons_tried_in_either_method": [0], "starts": {"HSE06": 2, "r²SCAN": 8}, "largest_force_ev_per_angstrom": 0.028}, {"charge": "−1", "unpaired_electrons": 1, "carriers": "on or beside the defect", "formation_energy_in_r2scan_ev": 10.44, "correction_included_in_hse06_ev": 0.13, "bonds_of_the_added_Pb": "O at 2.20, O at 2.28, O at 2.31, O at 2.32, O at 2.37, O at 2.37 Å", "atoms_with_most_spin": [{"atom": "Pb110", "spin": 0.28}, {"atom": "O42", "spin": 0.15, "from_the_added_atom_angstrom": 2.3, "bonds": "Hf at 2.04, Pb at 2.28, La at 2.62, La at 2.84 Å"}, {"atom": "O55", "spin": 0.11, "from_the_added_atom_angstrom": 2.3, "bonds": "Hf at 2.02, Pb at 2.31, La at 2.41, La at 2.58 Å"}, {"atom": "O93", "spin": 0.11, "from_the_added_atom_angstrom": 2.2, "bonds": "Hf at 2.06, Hf at 2.17, Pb at 2.20 Å"}], "unpaired_electrons_tried_in_either_method": [1], "starts": {"HSE06": 1, "r²SCAN": 12}, "largest_force_ev_per_angstrom": 0.031, "relaxed_positions_of_atoms_that_moved_over_0.15_angstrom": {"O40": [5.75, 3.98, 1.84], "O42": [8.56, 3.48, 7.57], "O51": [7.45, 5.93, 8.38], "O55": [7.06, 2.5, 10.39], "O60": [10.07, 2.54, 9.86], "O85": [11.28, 6.92, 0.54], "O89": [7.74, 4.83, 0.1], "O93": [10.11, 5.48, 10.39]}}, {"charge": "−2", "unpaired_electrons": 0, "carriers": "on or beside the defect", "lowest_of_the_charges_tried_at_fermi_levels": "above 2.46 eV", "formation_energy_in_r2scan_ev": 11.85, "correction_included_in_hse06_ev": 0.39, "bonds_of_the_added_Pb": "O at 2.29, O at 2.46, O at 2.46, O at 2.51, O at 2.51, O at 2.53 Å", "unpaired_electrons_tried_in_either_method": [0, 2], "starts": {"HSE06": 1, "r²SCAN": 19}, "largest_force_ev_per_angstrom": 0.013, "relaxed_positions_of_atoms_that_moved_over_0.15_angstrom": {"La24": [8.9, 1.35, 4.77], "La26": [3.67, 5.78, 2.97], "O40": [5.55, 4.1, 1.95], "O42": [8.64, 3.53, 7.27], "O44": [3.65, 5.82, 0.63], "O45": [4.01, 15.25, 3.98], "O51": [7.43, 6.04, 8.19], "O55": [6.96, 2.35, 10.53], "O60": [10.07, 2.47, 9.82], "O72": [8.26, 5.55, 5.08], "O85": [11.28, 6.98, 0.55], "O89": [7.71, 4.79, 0.22], "O93": [10.15, 5.48, 10.42], "O98": [8.72, 6.34, 2.43], "O99": [5.39, 6.09, 6.55], "O102": [6.07, 3.42, 5.52], "O106": [6.03, 6.72, 10.66], "O107": [10.54, 1.7, 6.29]}}]}